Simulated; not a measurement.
{"formula": "Cd2As3At", "space_group": "C2/c", "property": "relaxed structure and formation energy", "method": {"name": "r²SCAN+rVV10", "program": "our DFT code", "known_error": "On compounds with a large volume per atom in our tests, it missed measured formation enthalpies by 0.06 eV per atom and volumes by 1.7% on average."}, "notes": ["A learned potential took the relaxation's first steps, and DFT finished it. No distortion of lower symmetry was looked for, except any that an order of spins or orbitals brings, so the crystal may be unstable against one.", "The values with spin–orbit coupling rest on a further run, with no atom moved. All the others leave it out. In our tests on six compounds, our DFT code and VASP differed by 0.01 eV per atom on average in the coupling's effect on the formation energy.", "The hull is built from a list of measured and predicted phases of these elements, in the same method. Most of those were relaxed by a learned potential and then loosely by DFT, which in a few left the potential's cell as it was.", "A label such as As1 counts that element's sites, in the structure's order.", "Our list of phases has no other structure of this formula, so none was compared.", "Nearly all the compounds of At from which the hull is built are copies of like elements' compounds, so a missing competing phase is likelier than usual.", "Spin–orbit coupling, left out unless a result names it, is strong in At. In our r²SCAN tests it raised four astatides' formation energies by 0.2 eV per At atom, lowered KAtF₄'s by as much, and narrowed the astatides' gaps by up to 0.9 eV.", "Astatine has no stable isotope, so this crystal is radioactive."], "caution": "Some of these results are doubtful; see the notes after them.", "values": {"formation_energy_eV_per_atom": -0.244, "energy_above_hull_meV_per_atom": 0, "band_gap_eV": 0.93, "gap_is_direct": false, "least_direct_gap_eV": 1.21, "density_g_per_cm3": 6.75, "volume_Å3_per_atom": 27.03, "magnetic_order": "none", "formation_energy_with_spin_orbit_eV_per_atom": -0.216, "band_gap_with_spin_orbit_eV": 0.87, "least_direct_gap_with_spin_orbit_eV": 1.08, "dimensions_of_bonding": 3, "is_polar": false, "nearest_neighbours_Å": {"As–As": 2.42, "Cd–As": 2.66, "Cd–At": 3.07}, "neighbours": {"Cd": "3 As (1 at 2.66, 1 at 2.67 and 1 at 2.75 Å) and 2 At at 3.07 and 3.42 Å [1 more At at 3.89 Å]", "As1": "2 As at 2.44 Å and 2 Cd at 2.66 Å", "As2": "2 As at 2.42 and 2.44 Å and 2 Cd at 2.67 and 2.75 Å", "At": "4 Cd (2 at 3.07 and 2 at 3.42 Å)"}, "shortest_distances_of_other_pairs_Å": {"Cd–Cd": 3.91}, "lowest_mixture_of_other_formulas": [{"formula": "CdAs2", "space_group": "I4_122", "share_of_atoms": 0.75, "formation_energy_eV_per_atom": -0.132, "structure_is_from": "the Materials Project"}, {"formula": "CdAt2", "space_group": "R-3m", "share_of_atoms": 0.25, "formation_energy_eV_per_atom": -0.52, "structure_is_by_analogy": true}], "energy_above_that_mixture_meV_per_atom": -15}, "structure": {"cell": {"a": 8.525, "b": 9.71, "c": 7.974, "beta": 100.69}, "sites": [["Cd", "8f", 0.2472, 0.1427, 0.2919], ["As", "4e", 0, 0.7906, 0.25], ["As", "8f", 0.1232, 0.0478, 0.97], ["At", "4e", 0, 0.3764, 0.25]], "relaxed_in": "r²SCAN+rVV10", "before_relaxation": {"source": "a guess, made by putting other elements into another crystal's structure, with its cell estimated from like compounds, by learned potentials and a fit to DFT's volumes", "space_group": "C2/c", "cell": {"a": 8.517, "b": 9.718, "c": 8.107, "beta": 100.34}, "sites": [["Cd", "8f", 0.2431, 0.142, 0.287], ["As", "4e", 0, 0.7889, 0.25], ["As", "8f", 0.1225, 0.0489, 0.9682], ["At", "4e", 0, 0.3781, 0.25]]}}, "notes_on_the_results": {"notes": ["Through its 3 As, Cd shares corners with 3 Cd (Cd–As–Cd 115 to 127°). That count leaves out At.", "The formation energy is relative to hcp Cd, grey As and solid At₂ (a calculated form, as the solid has never been made).", "The relaxed crystal is itself among the listed phases, one built by analogy with a form of Cd₂As₃I.", "No moments survive from a start with parallel spins.", "The band gap is indirect, from a point near k = (0.77, 0, −0.21) to a point near k = (0, 0.5, 0). The least direct gap lies at a point near k = (0, 0.46, 0). Here k is in the reciprocal axes of the conventional cell.", "At its size, the gap in r²SCAN+rVV10 is typically 20 to 40% too narrow, by our tests, and can be under half the real one."]}, "run_times": {"relaxation_and_ground_state": ["The learned potential PET-MAD, first guess at the structure, which DFT may not use (12 atoms): 12 s on 4 vCPUs (AMD EPYC).", "Our DFT code, r²SCAN+rVV10 single point, 2 runs (12 atoms): 20 s (18 k-points) and 72 s (32 k-points, spin-polarised) on 4 vCPUs (Intel Xeon).", "Our DFT code, r²SCAN+rVV10 single point (12 atoms, 147 k-points): 28 s on 16 vCPUs (Intel Xeon).", "Our DFT code, r²SCAN+rVV10 relaxation (12 atoms, 60 k-points, 10 steps): 49 s on 16 vCPUs (AMD EPYC).", "Our DFT code, r²SCAN+rVV10 single point with band energies, 3 runs (12 atoms, 32 k-points): from 22 s (bands at 55 k-points) to 31 s (bands at 86 k-points) on 16 vCPUs (Intel Xeon), summing to 79 s.", "Our DFT code, r²SCAN+rVV10 single point with band energies (12 atoms, 32 k-points, bands at 15 k-points): 37 s on 4 vCPUs (Intel Xeon).", "Our DFT code, r²SCAN+rVV10+SOC single point with band energies (12 atoms, 18 k-points, bands at 13 k-points): 91 s on 16 vCPUs (Intel Xeon).", "Together these used 75 vCPU-minutes."]}}